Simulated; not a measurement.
{"formula": "Ba8AgGa2", "space_group": "C2/m", "property": "electric field gradients and quadrupole couplings", "method": {"name": "r²SCAN", "program": "dft", "known_error": "In our tests on 74 crystals, none a known magnet or with a U, 83 quadrupole couplings lay typically 10% from the measured ones, but small ones can be far off, and in four salts with nearly degenerate d orbitals Fe's Mössbauer splittings were mostly 1.6 to 3 times too large."}, "notes": ["The gradients are for atoms at rest. Vzz is the tensor's principal value of largest size. A coupling is the size of eQVzz/h, for the isotope's tabulated quadrupole moment Q (Stone, IAEA, INDC(NDS)-0833, 2021). A site's number counts its element's sites in the structure's order.", "The remaining notes are on the crystal's structure and ground state.", "r²SCAN can give a metal moments that are too large, or that the real one lacks, and can choose the wrong order."], "caution": "Some of these results are doubtful; see the notes after them.", "values": {"sites": {"Ba1": {"Vzz_1e21_V_per_m2": -7.25, "asymmetry": 1.0, "isotope": "137Ba", "quadrupole_coupling_size_MHz": 41.4, "highest_NQR_line_MHz": 23.9}, "Ba2": {"Vzz_1e21_V_per_m2": 2.08, "asymmetry": 0.19, "isotope": "137Ba", "quadrupole_coupling_size_MHz": 11.8, "highest_NQR_line_MHz": 5.96}, "Ba3": {"Vzz_1e21_V_per_m2": 1.99, "asymmetry": 0.24, "isotope": "137Ba", "quadrupole_coupling_size_MHz": 11.3, "highest_NQR_line_MHz": 5.73}, "Ba4": {"Vzz_1e21_V_per_m2": -3.46, "asymmetry": 0.0, "isotope": "137Ba", "quadrupole_coupling_size_MHz": 19.7, "highest_NQR_line_MHz": 9.87}, "Ag": {"Vzz_1e21_V_per_m2": 6.28, "asymmetry": 0.54}, "Ga": {"Vzz_1e21_V_per_m2": -3.69, "asymmetry": 0.61, "Vzz_axis": "along b", "isotope": "69Ga", "quadrupole_coupling_size_MHz": 15.3, "highest_NQR_line_MHz": 8.1}}}, "structure": {"cell": {"a": 21.624, "b": 5.703, "c": 8.143, "beta": 102.56}, "sites": [["Ba", "4i", 0.0944, 0, 0.438], ["Ba", "4i", 0.1683, 0, 0.9676], ["Ba", "4i", 0.2875, 0, 0.6743], ["Ba", "4i", 0.4555, 0, 0.1985], ["Ag", "2a", 0, 0, 0], ["Ga", "4i", 0.3075, 0, 0.277]], "relaxed_in": "r²SCAN", "starting_structure": "a calculated one from the Alexandria database"}, "ground_state": {"method": "r²SCAN", "program": "dft", "energy_above_hull_meV_per_atom": 10, "magnetic_order": "ferrimagnetic", "kind_of_order_is_decided_in_this_method": false}, "notes_on_the_results": {"notes": ["At Ba1, Ba2, Ba3, Ba4 and Ag, a coarser mesh of k-points may change the gradient by up to a quarter, or by 0.04 × 10²¹ V/m² where it is small.", "The gradients are those of the magnetic state, whose order, uneven filling of the orbitals or slight distortion can give a site a gradient or an asymmetry that the structure's symmetry forbids. Where it makes a site's atoms differ, the largest is given. Vzz runs from −3.69 to −3.54 at Ga, from −7.25 to +7.15 at Ba1, from +1.93 to +2.08 at Ba2, from +1.90 to +1.99 at Ba3 and from −3.46 to −3.30 at Ba4. An NQR line leaves out the hyperfine field of that order, which would split it.", "Where the asymmetry is near 1, Vzz's sign and axis say little.", "The remaining notes are on the crystal's structure and ground state.", "The magnetic order is undecided, since a rougher run with opposed spins, which are slight within the atomic spheres, ended near or below parallel spins and wasn't followed up.", "A distortion to a lower symmetry shifts atoms by up to 0.02 Å, which is averaged out in the structure that is given."]}, "run_times": {"this_property": ["r²SCAN single point with electric field gradients, 2 runs (22 atoms, spin-polarised): 21 min (100 k-points) and 35 min (192 k-points) on 32 vCPUs.", "r²SCAN single point (22 atoms, 100 k-points, spin-polarised): 20 min on 32 vCPUs (AMD EPYC).", "Together these used 41 vCPU-hours."]}}